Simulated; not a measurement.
{"formula": "BaAg2SnTeS3", "space_group": "P1", "property": "surface energy and band edges", "of": {"face": "(-1 1 1)", "terminations": ["Te, with S at 0.25 Å beneath it as cut", "2 S, with Sn at 1.33 Å beneath it as cut"]}, "method": {"name": "r²SCAN+rVV10 on a slab", "program": "dft"}, "notes": ["The cut breaks 5.1 Ba–S (3.28 to 3.30 Å), 3.4 Ag–S (2.69 to 2.90 Å), 1.7 Ag–Te (3.07 Å) and 1.7 Ba–Te (3.49 Å) bonds per nm², besides 1.7 Ag–S (3.09 Å) contacts, for the two new faces together.", "The slab's two sides differ, so its energy and stress are their means, and any pair of numbers is in the order of the terminations.", "The slab is bare and stoichiometric. A learned potential (PET-OMat) chose its cut.", "The values leave out spin–orbit coupling.", "The remaining notes are on the crystal's structure and ground state.", "r²SCAN+rVV10 puts Cu's and Ag's filled d levels too high, so such a compound's gap is typically 0.6 to 1.1 eV too narrow, and can close."], "caution": "Some of these results are doubtful; see the notes after them.", "values": {"mean_surface_energy_J_per_m2": null, "ionisation_energy_eV": null, "electron_affinity_eV": null}, "structure": {"cell": {"a": 6.389, "b": 6.461, "c": 6.669, "alpha": 112.55, "beta": 114.4, "gamma": 99.25}, "sites": [["Ag", "1a", 0, 0, 0], ["Ag", "1a", 0.3959, 0.3337, 0.018], ["Ba", "1a", 0.2113, 0.6538, 0.5408], ["Sn", "1a", 0.661, 0.1116, 0.4729], ["Te", "1a", 0.0372, 0.5102, 0.9189], ["S", "1a", 0.2908, 0.143, 0.4709], ["S", "1a", 0.6545, 0.1035, 0.1055], ["S", "1a", 0.7195, 0.7677, 0.5132]], "relaxed_in": "r²SCAN+rVV10", "starting_structure": "a calculated one from the Open Quantum Materials Database", "slab": {"atoms": 40, "thickness_A": 18.2, "surface_cell": {"a": 7.08, "b": 8.32, "gamma": 90.1}}}, "ground_state": {"method": "r²SCAN+rVV10", "program": "dft", "energy_above_hull_meV_per_atom": 56, "magnetic_order": "none"}, "notes_on_the_results": {"notes": ["As cut, the slab seems to have an electric field inside, from a polar cut or from charge that passes between its sides, and it wasn't relaxed. Another termination of this face needn't have one. Such a field tilts a slab's levels, and makes its energy depend on its thickness. So its figures are unreliable, and none is given as a value."], "on_the_method": {"known_error": "None applies, since it gives no value."}}, "run_times": {"this_property": ["The learned potential PET-OMat, first guess at the structure, which DFT may not use (8 atoms): 10 s on 4 vCPUs (Intel Xeon).", "The learned potential PET-OMat, screening and relaxations of candidate slabs, 6 runs (at most 128 atoms): from 60 s (1 face) to 3.1 min (13 faces) on 16 vCPUs, summing to 9.3 min.", "r²SCAN+rVV10 single point, 19 runs: from 9 s (8 atoms, 160 k-points) to 5.6 min (80 atoms, 45 k-points, cell with vacuum) on 16 vCPUs, summing to 23 min.", "r²SCAN+rVV10 relaxation in a fixed cell (32 atoms, 12 k-points, cell with vacuum, 7 steps): 46 s on 16 vCPUs (AMD EPYC).", "r²SCAN+rVV10 single point with band energies, 2 runs (8 atoms, bands at 1 k-point): 9 s (80 k-points) and 11 s (100 k-points) on 4 vCPUs (AMD EPYC).", "HSE06 single point with band energies (8 atoms, 80 k-points, bands at 2 k-points): 38 s on 16 vCPUs (AMD EPYC).", "Together these used 9.0 vCPU-hours.", "These runs were for 7 cuts of its faces together."]}}